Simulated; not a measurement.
{"series": "Ions by the loss of F from VOₙF, in the gas", "what_changes": "the number of O ligands, n", "about": "These values are gathered from the members' own records, and the series may have further members that aren't given here. A pair of members is compared in the methods that have both. The methods disagree on it if two put it in opposite orders, each by more than any stated margin, and it's otherwise too close to tell if one is within that margin. Signs are counted likewise. A percentage is null where the mean size is within the margin. Agreement between methods doesn't show that they're right.", "quantities": [{"quantity": "the threshold at 0 K of dissociative attachment, with the electron on what is lost, in eV", "methods_and_checks": ["A threshold is the least energy that an electron has to bring for the parts at rest, with no barrier or resonance calculated, and a negative one means that the step gives out energy. Single points in PySCF, in a triple-zeta basis with diffuse functions (quadruple zeta for CCSD(T)), on ωB97X-D3(BJ) structures, with a shared spin–orbit shift and, unless the value is vertical, zero-point energy. A member may never have been made. Each ion has the lowest form that any start reached. Other isomers weren't searched for, and may lie lower. Thresholds of attachment aren't checked against measurements."], "members": [{"member": "e⁻ + VF → V + F⁻", "note": "The methods disagree on the spin of V: the sextet is lower in PBE0-D3(BJ) and r²SCAN-D4, by up to 0.53 eV. The relaxed V is taken as the quartet in every method.", "ωB97M-V": 2.22, "PBE0-D3(BJ)": 2.7, "r²SCAN-D4": 2.94, "B2GP-PLYP-D3(BJ)": 2.12, "CCSD(T)": 2.22}, {"member": "e⁻ + VOF → VO + F⁻", "ωB97M-V": 2.45, "PBE0-D3(BJ)": 2.25, "r²SCAN-D4": 2.26, "B2GP-PLYP-D3(BJ)": 2.31, "CCSD(T)": 2.4}, {"member": "e⁻ + VO2F → VO2 + F⁻", "note": "ωB97M-V is 0.41 eV from CCSD(T) for this value, so the main value is unsure.", "ωB97M-V": 2.19, "PBE0-D3(BJ)": 2.27, "r²SCAN-D4": 2.58, "B2GP-PLYP-D3(BJ)": 2.75, "CCSD(T)": 2.6}], "agreement": {"margin": 0.05, "all methods": {"on_each_member's_sign": {"agree": 3, "disagree": 0}, "on_each_pair's_order": {"agree": 0, "disagree": 3}}, "PBE0-D3(BJ) against ωB97M-V": {"on_each_member's_sign": {"agree": 3, "disagree": 0}, "on_each_pair's_order": {"agree": 0, "disagree": 1, "too_close_to_tell": 2}, "mean_difference": 0.12, "mean_absolute_difference_as_percent_of_the_mean_size": 11.1, "mean_absolute_difference_in_changes_between_members_as_percent_of_their_mean_size": 261.5}, "r²SCAN-D4 against ωB97M-V": {"on_each_member's_sign": {"agree": 3, "disagree": 0}, "on_each_pair's_order": {"agree": 0, "disagree": 2, "too_close_to_tell": 1}, "mean_difference": 0.307, "mean_absolute_difference_as_percent_of_the_mean_size": 19.0, "mean_absolute_difference_in_changes_between_members_as_percent_of_their_mean_size": 350.0}, "B2GP-PLYP-D3(BJ) against ωB97M-V": {"on_each_member's_sign": {"agree": 3, "disagree": 0}, "on_each_pair's_order": {"agree": 1, "disagree": 1, "too_close_to_tell": 1}, "mean_difference": 0.107, "mean_absolute_difference_as_percent_of_the_mean_size": 11.7, "mean_absolute_difference_in_changes_between_members_as_percent_of_their_mean_size": 269.2}, "CCSD(T) against ωB97M-V": {"on_each_member's_sign": {"agree": 3, "disagree": 0}, "on_each_pair's_order": {"agree": 1, "disagree": 1, "too_close_to_tell": 1}, "mean_difference": 0.12, "mean_absolute_difference_as_percent_of_the_mean_size": 6.7, "mean_absolute_difference_in_changes_between_members_as_percent_of_their_mean_size": 176.9}}}, {"quantity": "the threshold at 0 K of dissociative ionisation, in eV", "methods_and_checks": ["A threshold is the least energy that an electron has to bring for the parts at rest, with no barrier or resonance calculated, and a negative one means that the step gives out energy. Single points in PySCF, in a triple-zeta basis with diffuse functions (quadruple zeta for CCSD(T)), on ωB97X-D3(BJ) structures, with a shared spin–orbit shift and, unless the value is vertical, zero-point energy. A member may never have been made. Each ion has the lowest form that any start reached. Other isomers weren't searched for, and may lie lower. The check that follows covers only the members that are marked as within it. On 16 measured thresholds of dissociative ionisation (of halomethanes, three hydrides and three carbonyls), ωB97M-V is off by a mean of 0.25 eV (2.1%), which passes the limit of 3% that was set beforehand, as do its trends."], "members": [{"member": "e⁻ + VF → V⁺ + F + 2 e⁻", "ωB97M-V": 12.18, "PBE0-D3(BJ)": 12.29, "r²SCAN-D4": 12.6, "B2GP-PLYP-D3(BJ)": 12.15, "CCSD(T)": 12.43}, {"member": "e⁻ + VOF → VO⁺ + F + 2 e⁻", "ωB97M-V": 12.98, "PBE0-D3(BJ)": 12.93, "r²SCAN-D4": 13.15, "B2GP-PLYP-D3(BJ)": 12.89, "CCSD(T)": 13.02}, {"member": "e⁻ + VO2F → VO2⁺ + F + 2 e⁻", "ωB97M-V": 14.29, "PBE0-D3(BJ)": 14.26, "r²SCAN-D4": 14.42, "B2GP-PLYP-D3(BJ)": 13.89, "CCSD(T)": 14.22}], "agreement": {"margin": 0.05, "all methods": {"on_each_member's_sign": {"agree": 3, "disagree": 0}, "on_each_pair's_order": {"agree": 3, "disagree": 0}}, "PBE0-D3(BJ) against ωB97M-V": {"on_each_member's_sign": {"agree": 3, "disagree": 0}, "on_each_pair's_order": {"agree": 3, "disagree": 0}, "mean_difference": 0.01, "mean_absolute_difference_as_percent_of_the_mean_size": 0.5, "mean_absolute_difference_in_changes_between_members_as_percent_of_their_mean_size": 7.6}, "r²SCAN-D4 against ωB97M-V": {"on_each_member's_sign": {"agree": 3, "disagree": 0}, "on_each_pair's_order": {"agree": 3, "disagree": 0}, "mean_difference": 0.24, "mean_absolute_difference_as_percent_of_the_mean_size": 1.8, "mean_absolute_difference_in_changes_between_members_as_percent_of_their_mean_size": 13.7}, "B2GP-PLYP-D3(BJ) against ωB97M-V": {"on_each_member's_sign": {"agree": 3, "disagree": 0}, "on_each_pair's_order": {"agree": 3, "disagree": 0}, "mean_difference": -0.173, "mean_absolute_difference_as_percent_of_the_mean_size": 1.3, "mean_absolute_difference_in_changes_between_members_as_percent_of_their_mean_size": 17.5}, "CCSD(T) against ωB97M-V": {"on_each_member's_sign": {"agree": 3, "disagree": 0}, "on_each_pair's_order": {"agree": 3, "disagree": 0}, "mean_difference": 0.0733, "mean_absolute_difference_as_percent_of_the_mean_size": 0.9, "mean_absolute_difference_in_changes_between_members_as_percent_of_their_mean_size": 15.2}}}, {"quantity": "the threshold at 0 K of dissociative attachment, with the electron on what remains, in eV", "methods_and_checks": ["A threshold is the least energy that an electron has to bring for the parts at rest, with no barrier or resonance calculated, and a negative one means that the step gives out energy. Single points in PySCF, in a triple-zeta basis with diffuse functions (quadruple zeta for CCSD(T)), on ωB97X-D3(BJ) structures, with a shared spin–orbit shift and, unless the value is vertical, zero-point energy. A member may never have been made. Each ion has the lowest form that any start reached. Other isomers weren't searched for, and may lie lower. Thresholds of attachment aren't checked against measurements."], "members": [{"member": "e⁻ + VF → V⁻ + F", "ωB97M-V": 5.1, "PBE0-D3(BJ)": 5.13, "r²SCAN-D4": 5.32, "B2GP-PLYP-D3(BJ)": 5.14, "CCSD(T)": 5.19}, {"member": "e⁻ + VOF → VO⁻ + F", "note": "In the reference determinant of CCSD(T), VO⁻ is a mixture of spins (⟨S²⟩ is 2.18, against 2.00 for a pure triplet), which makes CCSD(T) and B2GP-PLYP-D3(BJ) less sure.", "ωB97M-V": 4.64, "PBE0-D3(BJ)": 4.54, "r²SCAN-D4": 4.69, "B2GP-PLYP-D3(BJ)": 4.7, "CCSD(T)": 4.54}, {"member": "e⁻ + VO2F → VO2⁻ + F", "note": "ωB97M-V is 0.43 eV from CCSD(T) for this value, so the main value is unsure. CCSD(T) is unsure, since its triples move it by 0.78 eV for this value.", "ωB97M-V": 3.59, "PBE0-D3(BJ)": 3.5, "r²SCAN-D4": 3.88, "B2GP-PLYP-D3(BJ)": 4.35, "CCSD(T)": 4.02}], "agreement": {"margin": 0.05, "all methods": {"on_each_member's_sign": {"agree": 3, "disagree": 0}, "on_each_pair's_order": {"agree": 3, "disagree": 0}}, "PBE0-D3(BJ) against ωB97M-V": {"on_each_member's_sign": {"agree": 3, "disagree": 0}, "on_each_pair's_order": {"agree": 3, "disagree": 0}, "mean_difference": -0.0533, "mean_absolute_difference_as_percent_of_the_mean_size": 1.7, "mean_absolute_difference_in_changes_between_members_as_percent_of_their_mean_size": 8.6}, "r²SCAN-D4 against ωB97M-V": {"on_each_member's_sign": {"agree": 3, "disagree": 0}, "on_each_pair's_order": {"agree": 3, "disagree": 0}, "mean_difference": 0.187, "mean_absolute_difference_as_percent_of_the_mean_size": 4.2, "mean_absolute_difference_in_changes_between_members_as_percent_of_their_mean_size": 15.9}, "B2GP-PLYP-D3(BJ) against ωB97M-V": {"on_each_member's_sign": {"agree": 3, "disagree": 0}, "on_each_pair's_order": {"agree": 3, "disagree": 0}, "mean_difference": 0.287, "mean_absolute_difference_as_percent_of_the_mean_size": 6.5, "mean_absolute_difference_in_changes_between_members_as_percent_of_their_mean_size": 47.7}, "CCSD(T) against ωB97M-V": {"on_each_member's_sign": {"agree": 3, "disagree": 0}, "on_each_pair's_order": {"agree": 3, "disagree": 0}, "mean_difference": 0.14, "mean_absolute_difference_as_percent_of_the_mean_size": 4.7, "mean_absolute_difference_in_changes_between_members_as_percent_of_their_mean_size": 35.1}}}]}